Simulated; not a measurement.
{"property": "adsorption energy", "adsorbate": "Cl", "adsorbate_name": "chlorine atom", "adsorbate_formula": "Cl", "surface": "bare Ni(100)", "series": ["Adsorption of single atoms on bare Ni(100), changing the element"], "definition": "The energy of the slab with one adsorbate, less those of the relaxed clean slab and the free adsorbate, so that a negative one means binding. It has no zero-point, thermal or spin–orbit term.", "method": "Plane-wave PAW DFT, with a dipole correction and Gaussian smearing of 0.2 eV, extrapolated to none. r²SCAN+rVV10 relaxed the slabs at a cutoff of 570 eV with a shifted 2×2 mesh, and their energies are single points with a Γ-centred 3×3 mesh. rev-vdW-DF2, vdW-DF2 and RPBE each relaxed the lowest structure and its references again, with no search of its own (so a looser form may be lower in it) and with the slab scaled to its own lattice, at 510 eV (570 for vdW-DF2). The free adsorbate is in a box, at Γ with 0.01 eV of smearing. The DFT code's cutoffs are the middle of a smooth edge, and its single points have its search for lower electronic states. Its runs with the adsorbate are spin-polarised, with a free moment.", "slab": "The slab was cut from the bulk crystal, with 4 atomic layers. The lowest 2 are held at the bulk's places. Its cell has 64 Ni, and one adsorbate on one side, which is 1.04 per nm².", "search": "The learned potential PET-MAD with D3 and another learned potential proposed poses from 128 starts and 8 further moves. DFT took a few steps in 3 trials, and went on to relax 2. The search didn't look for reactions with the surface or for sites beneath it, which may lie lower. Starts were put in contact, so a barrier may lie between the gas and a structure here.", "known_errors": "Against 21 measured energies of atoms, CH₃, CO and NO on late transition metals, most at a higher coverage than ours, r²SCAN+rVV10 failed our check. It missed them by 0.55 eV on average (23% of their mean), always binding too strongly, and changes between like cases by 0.14 eV (38%). The other methods' errors in the energies were 20% in rev-vdW-DF2, 8% in vdW-DF2 and 8% in RPBE. For CO and NO alone r²SCAN+rVV10's error was 51%, and it put CO on another site on 4 of 5 metals where it is measured on top. None of those adsorbates had Cl. Against the RPA on its own structures, on Cu, Ru, Mo and TiN, r²SCAN+rVV10 bound molecules more strongly by 0.42 eV on average (44%, in 38 cases), and atoms and radicals by 0.45 eV (12%, in 17). rev-vdW-DF2 did so by 21% and 13%. In 70 random cases, two searches that were at least as thorough as this one differed by over 0.05 eV in five (by up to 1.2 eV, or about 50%), and in a sixth only one of them found a minimum with the molecule whole. So a lower structure is missed in a few per cent or more. In 25 cases, 1.3 to 2 times the area moved the energy by 0.02 eV on average (1%), and 0.19 at most. On ten metallic faces two more held layers moved CO's and O's energies by 0.06 eV on average (2%), and by 0.13 at most.", "adsorption_energy_eV": {"r²SCAN+rVV10": -4.3, "rev-vdW-DF2": -3.94, "vdW-DF2": -3.28, "RPBE": -3.35}, "the_same_from_half_of_Cl2_eV": {"r²SCAN+rVV10": -2.99, "rev-vdW-DF2": -2.52, "vdW-DF2": -2.14, "RPBE": -2.06}, "in_r²SCAN+rVV10": {"geometry": {"about": "A bond here is a distance within 0.4 Å of the sum of two covalent radii, or 0.3 Å with H.", "binding": "It is bonded to 4 Ni of the surface.", "bonds_to_the_surface": {"adsorbate Cl to surface Ni": {"ang": [2.37, 2.37, 2.37, 2.37], "bond_index_ICOBI": [0.18, 0.18, 0.18, 0.18]}}, "height_of_its_lowest_Cl_over_the_outermost_Ni_ang": 1.61, "largest_move_in_the_slab_but_for_H_ang": {"Ni": 0.09}, "shortest_distance_to_its_periodic_images_ang": 9.8}, "parts_of_the_energy_eV": {"straining_the_slab": 0.11, "joining_the_two_in_those_shapes": -4.41}, "rVV10's_term_within_the_whole_eV": -0.18, "bader_charges_e": {"net_on_the_adsorbate's_atoms": -0.55, "at_its_closest_bonds_before_and_after": {"surface Ni": [-0.01, 0.14]}}, "work_function_clean_and_covered_eV": [5.03, 4.97], "d_band_centre_of_the_clean_site_from_the_fermi_level_eV": {"Ni": -1.71}, "moments_muB": {"free_adsorbate": 1.0, "clean_slab": 48.78, "slab_with_the_adsorbate": 48.87, "of_which_on_the_adsorbate_by_hirshfeld": 0.08, "sum_of_the_slab's_atoms'_sizes_clean_and_covered": [48.8, 48.8]}, "vibrations": {"about": "Harmonic and unscaled. The slab is fixed but for atoms bonded to the adsorbate (unless 6.5 or more times as heavy as their partner), so some modes are partly the slab's. The zero-point change is with all of it fixed. The adsorbed list has only modes with over 12% of their kinetic energy on the adsorbate. Modes against the surface are rough, and those under 100 cm⁻¹ aren't listed.", "adsorbed_per_cm": [265], "change_of_zero_point_energy_on_adsorption_eV": 0.03}, "structure": {"about": "In Å, from the slab's nearest atom, with z along the outward normal.", "cell_ang": [[9.801, 0.0, 0.0], [0.0, 9.801, 0.0], [0.0, 0.0, 22.0]], "adsorbate": ["Cl 1.26 1.26 1.56"], "nearest_atoms_of_the_slab": ["Ni 0.00 0.00 0.00", "Ni 2.53 0.00 0.00", "Ni 0.00 2.53 0.00", "Ni 2.53 2.53 0.00", "Ni 1.26 1.26 -1.74", "Ni 1.26 -1.18 -1.74", "Ni -1.18 1.26 -1.74", "Ni 1.26 3.71 -1.74", "Ni 3.71 1.26 -1.74", "Ni -2.43 2.48 -0.08"]}}, "as_the_other_functionals_relaxed_it": {"rev-vdW-DF2": {"lattice_longer_by_percent": 0.9, "bond_from_its_Cl_to_Ni_ang": 2.34}, "vdW-DF2": {"lattice_longer_by_percent": 4.4, "bond_from_its_Cl_to_Ni_ang": 2.5}, "RPBE": {"lattice_longer_by_percent": 2.5, "bond_from_its_Cl_to_Ni_ang": 2.41}}, "orbital_levels_from_the_vacuum_eV": {"about": "An empty level within 1.2 eV of the vacuum is left out.", "r²SCAN+rVV10": {"free_adsorbate": {"highest_filled": -8.41, "lowest_empty": -7.13}}}, "runs_below": "They are those on the slab with its adsorbate, and any that ran out of memory. The references' had like inputs, and are left out with their warnings. The first steps were stopped after six on purpose, which the DFT code can call a failure.", "run_times": ["relaxations with a learned potential, and not DFT (65 atoms): 6 s on one shared H100.", "search for poses with the learned potential PET-MAD-S 1.6.0 and D3 (65 atoms): 272 s on 16 vCPUs (AMD EPYC).", "r²SCAN+rVV10 first steps from several poses in the DFT code (65 atoms): 2,236 s on 8 vCPUs (AMD EPYC).", "r²SCAN+rVV10 relaxation (65 atoms): 1,553 s on 8 vCPUs (AMD EPYC).", "run in the DFT code that needed more memory: 1,867 s on 8 vCPUs (AMD EPYC).", "r²SCAN+rVV10 forces at displaced structures, for vibrations, in the DFT code (65 atoms): 6,205 s on 16 vCPUs (AMD EPYC).", "r²SCAN+rVV10 single point (65 atoms): 2,046 s on 16 vCPUs (AMD EPYC).", "rev-vdW-DF2 relaxation (65 atoms): 193 s on 8 vCPUs (Intel Xeon).", "rev-vdW-DF2 single point (65 atoms): 503 s on 16 vCPUs (Intel Xeon).", "vdW-DF2 relaxation (65 atoms): 130 s on 8 vCPUs (AMD EPYC).", "vdW-DF2 single point (65 atoms): 223 s on 16 vCPUs (AMD EPYC).", "RPBE relaxation (65 atoms): 302 s on 8 vCPUs (Intel Xeon).", "RPBE single point (65 atoms): 496 s on 16 vCPUs (Intel Xeon)."]}